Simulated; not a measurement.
{"formula": "AuGaSe2", "space_group": "Cc", "property": "lattice thermal conductivity", "of": {"temperature_K": 600}, "method": {"name": "the phonons' Boltzmann equation with three-phonon, four-phonon and isotope scattering, and wave-like tunnelling between branches, on forces from r²SCAN+rVV10", "program": "The DFT code, phono3py 4.13 and FourPhonon 1.3, with our own scripts for the force constants", "known_error": "In our tests near 300 K, some in PBEsol, crystals that were too anharmonic for this method or had imaginary modes came out at 0.3 to 4 times the measured value."}, "notes": ["The crystal is taken as perfectly ordered, and any mixing of its elements on one kind of site, as in a solid solution, would usually lower the conductivity, and greatly if their masses differ widely.", "An element's sites are numbered in the order in which the structure lists them.", "Wavevectors q are in the reciprocal axes of the conventional cell.", "The values leave out spin–orbit coupling.", "The remaining notes are on the crystal's structure and ground state.", "The gap in r²SCAN+rVV10 is typically 20 to 30% too narrow, by our tests."], "caution": "Some of these results are doubtful; see the notes after them.", "values": {"conductivity_W_per_m_K": null}, "structure": {"cell": {"a": 9.032, "b": 8.814, "c": 6.415, "beta": 131.82}, "sites": [["Au", "4a", 0, 0.0166, 0], ["Ga", "4a", 0.0891, 0.3811, 0.4598], ["Se", "4a", 0.1682, 0.3662, 0.1684], ["Se", "4a", 0.2617, 0.1699, 0.794]], "relaxed_in": "r²SCAN+rVV10", "starting_structure": "a calculated one, made by putting other elements into a structure from the Materials Project or the Crystallography Open Database and relaxing it with the learned potential PET-OMat"}, "ground_state": {"method": "r²SCAN+rVV10", "program": "dft", "energy_above_hull_meV_per_atom": 43, "magnetic_order": "none"}, "notes_on_the_results": {"notes": ["The conductivity isn't settled, since at 600 K the calculated widths of its phonons are on average 11.9% of their frequencies, and we trust this perturbation theory only up to 8%. Without four-phonon scattering, whose calculated rates are unsure once they are so high, the mean width would be 2.4%. The fitted force constants give no imaginary phonon.", "The solution itself came to 0.52 W/(m K), as a mean over directions. That and the figures below may be far off, and count as no values. In our tests, crystals that were too anharmonic mostly came out at 0.4 to 0.9 times their measured conductivities, but CuI at 4 times. The force constants were fitted to the forces in 178 randomly displaced supercells, with Born charges found by perturbation theory with r²SCAN.", "By direction, the solution came to 0.66 W/(m K) along a, 0.39 along b and 0.44 along c, and its principal values are 0.39, 0.43 and 0.73. The lowest lies along b.", "The heat capacity is 1.72 MJ/(m³ K). In displacements as large as classical thermal motion's, the cubic forces are 28% of the harmonic ones. The strongest bonds set that figure, which says little of a loosely held atom. Over all the modes, most of which carry little heat, the phonons' widths are on average 11.9% of their frequencies, and would be 2.4% without four-phonon scattering. Four-phonon collisions make 34% of the scattering of those that carry the heat.", "Half of the heat is carried by phonons below 22 cm⁻¹, and nine tenths below 152, in a spectrum that reaches 279 and whose widest gap runs from 113 to 144. Half is carried by free paths of over 7.3 nm, in modes that hold 0.67% of the heat capacity. Half is carried by phonons that are faster than 1.3 km/s, and half by those that live longer than 5.0 ps. These medians follow whichever modes still carry the heat, so more scattering can raise them.", "By frequency, in steps of 20 cm⁻¹ from zero, the shares of the heat are 47, 12, 7, 10, 10, 4, 0, 2, 2 and 4%, with 3% above 200. By branch, counted from the lowest at each wavevector, the first 6 carry 33, 19, 6, 2, 2 and 2%, and the other 18 together 36%.", "These are the 8 modes with the largest shares of the heat on this mesh of 1,386 wavevectors, each with its number of equivalent wavevectors, its frequency, speed and lifetime, and their joint share: branch 1 at q = (1/7, 1/9, 0), ×4, 10 cm⁻¹, 1.4 km/s, 65 ps, 3.6%; branch 1 at q = (1/7, 0, 0), ×2, 8 cm⁻¹, 1.4 km/s, 110 ps, 3.4%; branch 1 at q = (0, 1/9, 0), ×2, 6 cm⁻¹, 1.5 km/s, 120 ps, 2.8%; branch 1 at q = (0, 0, 1/11), ×2, 10 cm⁻¹, 1.7 km/s, 42 ps, 2.1%; branch 3 at q = (0, 0, 1/11), ×2, 14 cm⁻¹, 3.0 km/s, 13 ps, 2.0%; branch 2 at q = (0, 1/9, 1/11), ×4, 15 cm⁻¹, 2.0 km/s, 17 ps, 1.9%; branch 2 at q = (1/7, 0, −1/11), ×2, 10 cm⁻¹, 2.3 km/s, 23 ps, 1.9%; branch 2 at q = (1/7, 1/9, 0), ×4, 14 cm⁻¹, 1.8 km/s, 20 ps, 1.7%. The modes nearest Γ also stand for the longer waves that the mesh misses, so their shares, and those of the lowest frequencies, depend on the mesh. The four-phonon rates are sampled at random, so the lifetime and share of a mode that is scattered mostly that way can be far off.", "It would be 119% higher without four-phonon scattering, 1% higher with one isotope of each element, and the same by relaxation times, which treat every collision as resisting the flow. The rise without four-phonon scattering is more than those collisions' share suggests, partly since it rests on modes with little other scattering, which are sampled coarsely. Tunnelling between modes gives 26% of it, or 0.13 W/(m K), which is left out of the shares of the heat above. Our own correction for the longest sound waves, which phono3py's mesh samples poorly, gives 9% of the conductivity. In grains of 100 nm, whose walls scatter every phonon, it is 0.45 W/(m K), or 87% as much. That includes 0.13 W/(m K) of tunnelling, which was calculated again with the walls' scattering added to the modes' widths. Of the heat in those grains, tunnelling aside, half is carried below 40 cm⁻¹ and nine tenths below 164, and the lowest three branches carry 50%. With tunnelling, the conductivity within such a grain is 0.56 W/(m K) along a, 0.33 along b and 0.39 along c. Tunnelling isn't calculated again for the mean values without four-phonon scattering and with one isotope of each element, but is held at 0.13 W/(m K).", "By the fitted force constants, the lowest optical mode at Γ is 39 cm⁻¹, moving the atoms mostly along c, with 95% of its kinetic energy on Au; and the lowest mode of the waves that double the cell, at q = (1/2, 1/2, 1/2), is 29 cm⁻¹, with 69% of its kinetic energy on Au and 24% on Se (13% on Se2 and 10% on Se1). Under 40 cm⁻¹ the fit can be off by tens of cm⁻¹, and can hide a weak instability. A mode can be low because its atoms are heavy, so these shares needn't show which atom is held most loosely.", "At 600 K its phonons are strongly damped. Heat then also shifts their frequencies, which is left out, and can change the value by a third or more.", "A separate calculation of its harmonic spectrum, by frozen waves, found no imaginary mode at its own wavevectors."]}, "run_times": {"this_property": ["Drawing of randomly displaced supercells: 1 s on 4 vCPUs (AMD EPYC).", "r²SCAN+rVV10 single point, 136 runs: from 9 s (32 atoms, 9 k-points) to 35 s (40 atoms, 16 k-points) on 16 vCPUs, summing to 44 min.", "r²SCAN+rVV10 single point, 46 runs (24 atoms): from 19 s (9 k-points) to 54 s (12 k-points) on 4 vCPUs (Intel Xeon), summing to 29 min.", "r²SCAN DFPT permittivity and Born charges with their ground state (8 atoms, 75 k-points, further k-points of its own for the field's response): 59 s on 16 vCPUs (Intel Xeon).", "phono3py and FourPhonon, phonon Boltzmann transport with three-phonon scattering and randomly sampled four-phonon processes, after a fit of force constants to given forces (8 atoms, 1,386 three-phonon q-points): 5.2 min on 16 vCPUs (Intel Xeon).", "Together these used 15 vCPU-hours."]}}